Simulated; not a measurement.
{"fragment": "CCC", "formula": "C3", "face": "δ-Ni₂Si(100)", "about": "Part of a survey of atoms and small clusters of C, B, Si and P, some with N or O, which a precursor or co-reactant might leave in the thermal atomic layer deposition of Ni2Si on itself. The slab was cut from the crystal at rev-vdW-DF2's lattice (a = 5.016, b = 3.715, c = 7.040 Å), and is 6.9 Å thick, with its lowest 44% of atoms held and Ni outermost. In rev-vdW-DF2 it had the lowest surface energy, by only 1 to 3%, of 57 endings of 9 low-index faces that aren't polar, each in its smallest cell, at chemical potentials midway between those of the film's equilibria with its two neighbouring solids. In rev-vdW-DF2's tests of this slab with Cl, CO and an adatom, a finer k-mesh than the energies' moved an energy of adsorption by up to 0.007 eV (0.5%), a wider cell (where the site was the same) by 0.009 eV (0.7%), and more held layers by 0.07 eV (5.0%), where the percentages are of those energies' mean size. The film is taken to be this form of the crystal, though it may grow in another, or be amorphous.", "method": "Plane-wave PAW DFT. rev-vdW-DF2 made the structures and vibrations, from starts that learned potentials proposed, and r²SCAN+rVV10, optB88-vdW and RPBE are single points on those structures. optB88-vdW is close kin to rev-vdW-DF2, so their agreement shows little, and RPBE has no dispersion, so it binds large fragments too weakly. A star marks what is adsorbed. Each fragment is alone in its cell on a clean face, where a film that grows is crowded and rough. Energies are electronic, with no zero-point energy unless they say so. The slab is Ni48Si24, with its lowest 32 atoms held, in a cell of 1.05 nm² by 22.5 Å, with a dipole correction. Its k-mesh is 2×2 shifted for structures and 3×3 for energies, which are extrapolated from a Gaussian smearing of 0.2 eV. Each energy had a search for lower electronic states. rev-vdW-DF2's also tested for a magnet, and the other methods have spin only where it found one. Free molecules and solids were relaxed in rev-vdW-DF2 too, in cells and meshes of their own, and each method has one cutoff for them and the slab. Atoms count as bonded within 1.22 times the sum of their covalent radii plus 0.1 Å, and hollows of different stacking aren't told apart. Wavenumbers are with the slab held still, so by the reduced mass the stretch of a bond to one of its atoms is too low, by up to about half where that atom is much the lighter.", "search": "The learned potential PET-MAD relaxed 112 starts, which were made by docking it at random sites. It then tried 64 changes to the lowest. Another learned potential relaxed 144 more starts. DFT relaxed 5 of the proposed structures.", "known_errors": ["Against 9 binding energies of H, O and small molecules on Ru, Rh and Ir, derived from measurements, the mean absolute error was 0.33 eV (29% of the mean size) in rev-vdW-DF2, 0.49 (43%) in r²SCAN+rVV10, 0.33 (29%) in optB88-vdW and 0.29 (25%) in RPBE. In rev-vdW-DF2, all of them were too strong. RPBE's error is mostly that of NH₃ and two alkanes, which it binds too weakly or not at all. In rev-vdW-DF2, 7 differences between them of over 0.2 eV (0.61 on average) were 25% off, and 100% had the right sign. So rev-vdW-DF2 missed our pass mark (0.2 eV and 25%, with differences under 50% off and 85% right in sign). Trends between faces are barely tested. No measured case had a halogen, a precursor or a large ligand, or was on Mo or a compound.", "No measured case had B, Si, P, a bare cluster or a C–C scission, and the error in an energy of formation grows with each atom.", "A random 75 early fragments were searched again, about three times as hard and from another seed. In rev-vdW-DF2 that found a state over 0.1 eV lower (3% of a mean formation energy) in 6 of them, by at most 0.8 eV. The larger ones among them had had about 50 to 65 starts on PET-MAD, where later ones have 112."], "formation_energy_eV": {"reaction": "3 CH4(g) → CCC* + 6 H2(g)", "rev-vdW-DF2": 6.29, "r²SCAN+rVV10": 6.8, "optB88-vdW": 6.29, "RPBE": 7.02, "range": "0.73 eV, 11% of their mean size (0.51 eV without RPBE)", "signs": "agree"}, "formation_energy_per_atom_eV": {"rev-vdW-DF2": 2.1, "r²SCAN+rVV10": 2.27, "optB88-vdW": 2.1, "RPBE": 2.34}, "in_rev-vdW-DF2": {"bonded": "C to 2 Ni and 1 Si (×2); C to 2 Ni", "bonds_to_the_slab_Å": {"C1–Si(s)": [1.88], "C1–Ni(s)": [2.01, 2.05], "C2–Ni(s)": [2.07, 2.17], "C3–Ni(s)": [1.93, 1.94], "C3–Si(s)": [2.13]}, "own_bonds_Å": {"C1–C2": 1.34, "C2–C3": 1.37}, "bader_charge_e": -1.72, "bader_charges_e": {"C1": -0.8, "C2": -0.4, "C3": -0.52}, "work_function_eV": {"clean": 4.95, "with_it": 5.16}, "d_band_centre_of_the_bonded_atoms_when_clean_eV": -1.48, "largest_move_of_a_slab_atom_Å": 0.66, "wavenumbers_cm-1": "261 286 338 354 404 457 480 1070 1559", "poses_and_their_eV_above_it_on_the_structures_mesh": [["C to 2 Ni and 1 Si (×2); C to 2 Ni", 0.0], ["C to 1 Ni and 1 Si (×2)", 0.05], ["C to 2 Ni (×2)", 0.2], ["C to 1 Ni (×2); C to 2 Ni", 0.29], ["C to 1 Ni (×2); C to 1 Ni and 1 Si", 0.39]], "structure_Å": "C1 0.00 0.00 1.10; C2 1.00 -0.89 1.01; C3 1.94 -1.86 0.79; Si(s) -1.31 0.78 0.00; Ni(s) 0.97 0.55 -0.62; Ni(s) -0.70 -1.55 0.03; Si(s) 1.47 -1.68 -1.29; Ni(s) 3.56 -1.93 -0.26; Ni(s) 1.83 -3.67 0.09"}, "run_times": ["a search for a fragment's poses with the learned potential PET-MAD (75 atoms): 307 s on 16 vCPUs (AMD EPYC).", "relaxations with a learned potential, and not DFT (75 atoms): 9 s on one shared H100.", "rev-vdW-DF2 relaxation of a slab, 6 runs (72 to 75 atoms): 23 to 150 s each on 16 vCPUs (AMD EPYC, Intel Xeon).", "rev-vdW-DF2 single point on a slab, with a search for lower electronic states, 4 runs (72 to 75 atoms): 21 to 447 s each on 16 vCPUs (AMD EPYC, Intel Xeon).", "r²SCAN+rVV10 single point on a slab, with a search for lower electronic states, 2 runs (72 to 75 atoms): 89 to 168 s each on 16 vCPUs (AMD EPYC, Intel Xeon).", "optB88-vdW single point on a slab, with a search for lower electronic states, 2 runs (72 to 75 atoms): 32 to 142 s each on 16 vCPUs (AMD EPYC, Intel Xeon).", "RPBE single point on a slab, with a search for lower electronic states, 2 runs (72 to 75 atoms): 26 to 50 s each on 16 vCPUs (AMD EPYC).", "rev-vdW-DF2 force constants of an adsorbate by finite differences in the DFT code (75 atoms): 870 s on 16 vCPUs (Intel Xeon)."]}